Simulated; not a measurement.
{"guest": "P", "face": "CoSi₂(111)", "about": "P in place of Si, from the face inwards. That bears on whether it gathers at the face of a growing film of CoSi2, or is buried in it. The face was cut from the crystal with a = 5.35 Å, with Si outermost. ", "method": "Plane-wave PAW DFT in VASP 6.6.1, with its usual datasets at 450 eV. rev-vdW-DF2 made the structures, from the proposals of the learned potential PET-MAD. RPBE, BEEF-vdW and r²SCAN+rVV10 are single points on those, with all lengths scaled to each one's own lattice. The face is an ideal one, in a small cell with no other defect, and energies are electronic unless they say otherwise. The slab is Co16Si32, 10.7 Å thick with its lowest 12 atoms held, in a cell of 0.50 nm² by 24.3 Å. Its k-mesh is 3×3 for structures and 5×5 for energies, which are extrapolated from a Gaussian smearing of 0.2 eV, and have a dipole correction. The slab's runs have no spin, and each state was tested for a magnet from one start in rev-vdW-DF2. Against rev-vdW-DF2's, lengths are +0.7% in RPBE, +0.2% in BEEF-vdW, -0.7% in r²SCAN+rVV10. The guest is counted from PH3 less 3/2 H2, in the gas, and the atom that it replaces from solid Si, which needn't be in equilibrium with this compound.", "search": "One Si atom was replaced in each of 4 of its planes. At each site, PET-MAD relaxed 32 starts up to 1.5 Å off the site, and DFT the lowest one or two that stayed within 2.4 Å of it and left the other atoms on theirs. Any structure in which whole planes of the film had slid was set aside, even if lower, since these values are for the unfaulted film. The guest may be lower between the atoms, on top of the face, or where a neighbour has filled the site, none of which is sought here, and nor is any barrier.", "known_errors": ["Our check against measurements, mostly quoted ones, had only lone atoms in pure metals, with no halogen and only two on a lattice site. It added the interstitials' zero-point energies. For the deepest H's energy against the enthalpy of solution in the bulk, in 14 cases (H), rev-vdW-DF2 was off by a mean 0.11 eV (24% of their mean size), and by 21% in the changes between them, which met our mark. The first figure is 42% in RPBE, 52% in BEEF-vdW and 23% in r²SCAN+rVV10. For the face's state against the deepest, beside the enthalpy of segregation, in 15 cases (C, S, Si and H), rev-vdW-DF2 was off by a mean 0.29 eV (23% of their mean size), and by 56% in the changes between them, which missed our mark. The first figure is 25% in RPBE, 25% in BEEF-vdW and 30% in r²SCAN+rVV10. Those on a lattice site were off by 0.70 eV (50%) and 0.75 eV (79%), against measurements that we had marked beforehand as weak.", "In random samples, the differences between a case's states and tops moved by a mean 0.01 eV (1% of their mean size) and at most 0.10 eV, in 174 cases, with two more k-points each way in rev-vdW-DF2. Lone atoms' formation energies then moved by a mean 0.01 eV (1% of their mean size) and at most 0.14 eV, in 171 cases. The Bader charges' grid wasn't tested.", "Our DFT code, a second code with its own datasets, differed on the energies between states and tops by a mean 0.02 eV (1% of their mean size) and at most 0.14 eV, in 122 cases, and in r²SCAN+rVV10 by a mean 0.02 eV (1% of their mean size) and at most 0.15 eV, in 122 cases. It didn't repeat the formation energies.", "On lattice sites, a larger slab moved those differences in rev-vdW-DF2 by a mean 0.11 eV (13% of their mean size) and at most 0.53 eV, in 18 cases, and the formation energies by a mean 0.09 eV (5% of their mean size) and at most 0.59 eV, in 20 cases.", "Between the atoms, a larger slab moved those differences in rev-vdW-DF2 by a mean 0.08 eV (4% of their mean size) and at most 0.37 eV, in 9 cases, and the formation energies by a mean 0.05 eV (4% of their mean size) and at most 0.20 eV, in 9 cases.", "With three times the starts, on the same potential, 1 of 119 states and 1 of 15 tops were new or over 0.05 eV lower."], "sites": [{"site_under_the_outermost_atoms_Å": 0.0, "the_guest_lies": "in the site", "formation_energy_eV": {"rev-vdW-DF2": -0.93, "RPBE": -0.53, "BEEF-vdW": -0.85, "r²SCAN+rVV10": -0.93, "range": "0.40 eV, 49% of their mean size", "signs": "agree"}, "energy_over_that_at_6.1_Å_eV": {"rev-vdW-DF2": -0.7, "RPBE": -0.79, "BEEF-vdW": -0.79, "r²SCAN+rVV10": -0.79, "range": "0.09 eV, 12% of their mean size", "signs": "agree"}, "in_rev-vdW-DF2": {"move_off_the_site_Å": 0.01, "height_over_the_clean_face's_outermost_atoms_Å": -0.01, "nearest_neighbours_Å": {"Co": [2.24, 2.24, 2.24], "Si": [2.64, 2.64, 2.64]}, "bader_charge_e": -0.28, "largest_move_of_a_film_atom_Å": 0.05, "it_and_its_neighbours_Å": "P 0.00 0.00 -0.01; Co 0.00 -2.14 -0.67; Co -1.85 1.07 -0.67; Co 1.85 1.07 -0.67; Si 1.90 -1.10 -1.47; Si -1.90 -1.10 -1.47; Si 0.00 2.20 -1.47"}}, {"site_under_the_outermost_atoms_Å": 1.5, "the_guest_lies": "in the site", "formation_energy_eV": {"rev-vdW-DF2": -0.27, "RPBE": 0.23, "BEEF-vdW": -0.09, "r²SCAN+rVV10": -0.15, "range": "0.50 eV, 270% of their mean size", "signs": "differ"}, "energy_over_that_at_6.1_Å_eV": {"rev-vdW-DF2": -0.04, "RPBE": -0.03, "BEEF-vdW": -0.04, "r²SCAN+rVV10": -0.01, "range": "0.03 eV, of values near zero", "signs": "too near zero to tell"}, "in_rev-vdW-DF2": {"move_off_the_site_Å": 0.0, "height_over_the_clean_face's_outermost_atoms_Å": -1.46, "nearest_neighbours_Å": {"Co": [2.25, 2.27, 2.27, 2.27], "Si": [2.66, 2.66, 2.66, 2.7, 2.7, 2.7]}, "bader_charge_e": -0.31, "largest_move_of_a_film_atom_Å": 0.07, "it_and_its_neighbours_Å": "P 0.00 0.00 -1.46; Co 0.00 0.00 -3.71; Co 0.00 2.15 -0.71; Co 1.86 -1.07 -0.71; Co -1.86 -1.07 -0.71; Si 1.91 1.10 0.02; Si 0.00 -2.21 0.02; Si -1.91 1.10 0.02; Si 1.91 -1.10 -3.01; Si -1.91 -1.10 -3.01; Si 0.00 2.21 -3.01"}}, {"site_under_the_outermost_atoms_Å": 4.5, "the_guest_lies": "in the site", "formation_energy_eV": {"rev-vdW-DF2": -0.22, "RPBE": 0.26, "BEEF-vdW": -0.05, "r²SCAN+rVV10": -0.13, "range": "0.48 eV, 291% of their mean size", "signs": "differ"}, "energy_over_that_at_6.1_Å_eV": {"rev-vdW-DF2": 0.01, "RPBE": 0.01, "BEEF-vdW": 0.01, "r²SCAN+rVV10": 0.01, "range": "0.00 eV, of values near zero", "signs": "too near zero to tell"}, "in_rev-vdW-DF2": {"move_off_the_site_Å": 0.01, "height_over_the_clean_face's_outermost_atoms_Å": -4.55, "nearest_neighbours_Å": {"Co": [2.25, 2.25, 2.25, 2.25], "Si": [2.71, 2.71, 2.71, 2.71, 2.71, 2.71]}, "bader_charge_e": -0.29, "largest_move_of_a_film_atom_Å": 0.06, "it_and_its_neighbours_Å": "P 0.00 0.00 -4.55; Co 0.00 0.00 -6.80; Co 1.85 -1.07 -3.82; Co -1.85 -1.07 -3.82; Co 0.00 2.13 -3.82; Si 0.00 -2.20 -2.97; Si 1.91 1.10 -2.97; Si -1.91 1.10 -2.97; Si 1.91 -1.10 -6.12; Si 0.00 2.21 -6.12; Si -1.91 -1.10 -6.12"}}, {"site_under_the_outermost_atoms_Å": 6.1, "the_guest_lies": "in the site", "formation_energy_eV": {"rev-vdW-DF2": -0.23, "RPBE": 0.26, "BEEF-vdW": -0.05, "r²SCAN+rVV10": -0.14, "range": "0.49 eV, 288% of their mean size", "signs": "differ"}, "in_rev-vdW-DF2": {"move_off_the_site_Å": 0.02, "height_over_the_clean_face's_outermost_atoms_Å": -6.11, "nearest_neighbours_Å": {"Co": [2.25, 2.26, 2.26, 2.26], "Si": [2.7, 2.7, 2.7, 2.72, 2.72, 2.72]}, "bader_charge_e": -0.29, "largest_move_of_a_film_atom_Å": 0.08, "it_and_its_neighbours_Å": "P 0.00 0.00 -6.11; Co 0.00 0.00 -3.86; Co 1.85 1.07 -6.83; Co 0.00 -2.14 -6.83; Co -1.85 1.07 -6.83; Si 0.00 2.21 -7.67; Si -1.91 -1.10 -7.67; Si 1.91 -1.10 -7.67; Si -1.92 1.11 -4.52; Si 0.00 -2.21 -4.52; Si 1.92 1.11 -4.52"}}], "run_times": ["rev-vdW-DF2 single points on a crystal at several volumes in VASP, 2 runs (2 to 3 atoms): 390 to 395 s each on 16 vCPUs (AMD EPYC).", "RPBE single points on a crystal at several volumes in VASP, 2 runs (2 to 3 atoms): 23 to 37 s each on 16 vCPUs (AMD EPYC).", "BEEF-vdW single points on a crystal at several volumes in VASP, 2 runs (2 to 3 atoms): 395 to 445 s each on 16 vCPUs (AMD EPYC).", "r²SCAN+rVV10 single points on a crystal at several volumes in VASP, 2 runs (2 to 3 atoms): 148 to 367 s each on 16 vCPUs (AMD EPYC).", "a search with the learned potential PET-MAD, 5 runs (48 atoms): 32 to 73 s each on 16 vCPUs (AMD EPYC, Intel Xeon).", "rev-vdW-DF2 relaxation of a slab in VASP, with the learned potential PET-MAD choosing the steps, 6 runs (48 atoms): 276 to 592 s each on 16 vCPUs (AMD EPYC, Intel Xeon).", "rev-vdW-DF2 single point on a slab in VASP, with Bader's charges by critic2, 5 runs (48 atoms): 381 to 695 s each on 16 vCPUs (AMD EPYC, Intel Xeon).", "RPBE, BEEF-vdW and r²SCAN+rVV10 single points on a slab in VASP, 5 runs (48 atoms): 1,260 to 2,067 s each on 16 vCPUs (AMD EPYC).", "rev-vdW-DF2 test for spin in VASP, 5 runs (48 atoms): 543 to 810 s each on 16 vCPUs (AMD EPYC, Intel Xeon).", "rev-vdW-DF2 relaxation of a molecule, and its single points in four functionals, in VASP, 2 runs (2 to 4 atoms): 132 to 197 s each on 16 vCPUs (AMD EPYC)."]}